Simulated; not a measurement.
{"formula": "V2WO8", "space_group": "Cm", "property": "point defect", "of": {"defect": "Nb on W's site"}, "method": {"name": "DD-RSH-CAM supercell at one k-point, with the atoms held where r²SCAN left them after a search in PBEsol, and corrected for its size", "program": "VASP 6.6.1, with our DFT code for the band gap and the permittivities, and pydefect 0.10.1 for the correction", "known_error": "Four deep acceptors' levels were 0.4 to 1.2 eV deeper than measured."}, "notes": ["Charges from +3 to −1 were calculated, in a supercell of 99 atoms whose images lie 11.0 Å apart. There, at one mean-value k-point, away from Γ, VASP relaxed 14 defect structures with PBEsol, and then, with r²SCAN, the best at each charge that the defect held. A relaxation stops, often at its first step in the second functional, once it is predicted to gain under 4 meV more in the first or 8 meV in the second, and that gain is counted. One that runs out of steps may have up to 50 meV left. The size correction (after Kumagai and Oba) uses a static permittivity of 6 to 127 by axis.", "Where Nb has a partly filled d or f shell, its levels are less sure, since its structures and spins come from semilocal functionals, and a hybrid too can misplace such a shell.", "Only the nearest neighbours are listed, so longer bonds may be left out.", "The remaining notes are on the crystal's structure and ground state.", "The gap in r²SCAN is typically 20 to 30% too narrow, by our tests."], "caution": "Some of these results are doubtful; see the notes after them.", "values": {"host_band_gap_eV": 3.74, "stable_charges": null, "transition_levels": [{"charges": "+2/-1", "above_valence_band_eV": null, "below_conduction_band_eV": null}]}, "structure": {"cell": {"a": 18.967, "b": 3.665, "c": 4.107, "beta": 90.12}, "sites": [["V", "2a", 0, 0, 0], ["V", "2a", 0.3792, 0, 0.2066], ["W", "2a", 0.1899, 0, 0.0252], ["O", "2a", 0.0007, 0, 0.6158], ["O", "2a", 0.0908, 0, 0.0978], ["O", "2a", 0.1898, 0, 0.6052], ["O", "2a", 0.2884, 0, 0.1023], ["O", "2a", 0.3777, 0, 0.5907], ["O", "2a", 0.4806, 0, 0.0955], ["O", "2a", 0.6894, 0, 0.1147], ["O", "2a", 0.8981, 0, 0.112]], "relaxed_in": "r²SCAN", "starting_structure": "a calculated one from the Alexandria database"}, "ground_state": {"method": "r²SCAN", "program": "our DFT code", "energy_above_hull_meV_per_atom": 25, "magnetic_order": "none"}, "notes_on_the_results": {"notes": ["VASP then ran DD-RSH-CAM on four of the defect's structures and on the perfect cell, with the atoms held. Those are the states that were stable in r²SCAN or might become so, with any other spin that lay lowest in PBEsol but that neither of the two could hold, and the hybrid hasn't tested any other charge. The valence-band top is the perfect cell's highest level, moved by r²SCAN's step from its k-point to the true top, and the gap of 3.7 eV is DD-RSH-CAM's by our DFT code. These values leave out spin–orbit coupling, which hardly changes the ground state's gap. DD-RSH-CAM's share of exact exchange falls from 100% at short range to 19% at long range, which is the inverse of the crystal's electronic permittivity, and is half way between at 0.4 Å. Where a band edge is made of d levels whose shell isn't full, DD-RSH-CAM's gap can be far too wide: by 1 to 3 eV in the monoxides from MnO to NiO (Liu et al., 2020, J. Phys.: Condens. Matter 32, 015502). In our tests it is 0.7 eV too wide in TiO₂, whose shell is empty, and in LiCoO₂, whose cobalt has no moment, it is 6.5 eV where HSE06 gives 4.2.", "The study in r²SCAN has these doubts. The closed shell at a charge of +1 came out unstable beside a stable open one, from whose structure it wasn't started. So a lower form or spin of it may have been missed, and its energy and levels aren't settled. The hybrid ran only on its structures, so a level beside a charge of +1 isn't settled here either.", "As the Fermi level rises through the gap, the defect's charge seems to go from +2 to −1. (+2/−1) isn't settled, and came out 1.61 eV above the valence-band top and 2.13 eV below the conduction-band bottom. It takes more than one electron at once (negative U), and there the charge +1 lies 0.55 eV higher and 0 lies 0.03 eV higher.", "Counting from the valence-band top, the study from r²SCAN's energies, in HSE06's gap of 2.7 eV, has (+2/−1) at 0.86 eV. That puts (+2/−1) 1.81 eV below HSE06's conduction-band bottom. Not all of that study's levels are settled.", "At a charge of −1, it has 5 O at 1.79 to 1.98 Å, where W had 5 O at 1.73 to 1.90 Å. At a charge of +2, with one unpaired electron and 88% of the atoms' spin on two O, it has 5 O at 1.86 to 2.10 Å, where W had 5 O at 1.73 to 1.90 Å (of which 1 O is now 2.28 Å away), and lies 0.7 Å off the site, and one O atom has moved 1.0 Å off its site, and two O have formed a bond of 1.34 Å.", "At a charge of 0, DD-RSH-CAM leaves a force of 2.7 eV/Å, net of any in the perfect cell, on an atom of a localised state that misses being stable by 0.03 eV, so that state might gain up to some tenths of an eV by relaxing."]}, "run_times": {"this_property": ["Our DFT code, r²SCAN DFPT permittivity and Born charges with their ground state (11 atoms, 100 k-points, further k-points of its own for the field's response): 15 s on 16 vCPUs (AMD EPYC).", "Our DFT code, RPA@r²SCAN dielectric matrix at one q-point with its ground state (11 atoms, 6 k-points, 1,281 empty bands, 150 eV screening cutoff): 37 s on 16 vCPUs (AMD EPYC).", "Our DFT code, DD-RSH-CAM single point (11 atoms, 64 k-points): 71 s on 16 vCPUs (AMD EPYC).", "Our DFT code, DD-RSH-CAM's screened stand-in single point with band energies (11 atoms, 64 k-points, bands at 5 k-points): 1.7 min on 16 vCPUs (AMD EPYC).", "Our DFT code, r²SCAN single point (11 atoms, 60 k-points): 7 s on 4 vCPUs (AMD EPYC).", "Our DFT code, HSE06 single point with band energies (11 atoms, 64 k-points, bands at 5 k-points): 89 s on 16 vCPUs (AMD EPYC).", "Our DFT code, r²SCAN single point with band energies (11 atoms, 189 k-points, bands at 4 k-points): 16 s on 4 vCPUs (AMD EPYC).", "Our DFT code, r²SCAN DFPT Γ-point phonons, permittivity and Born charges with their ground state (11 atoms, 100 k-points, further k-points of its own for the field's response): 35 s on 16 vCPUs (AMD EPYC).", "Our DFT code, r²SCAN DFPT Γ-point phonons with their ground state (11 atoms, 432 k-points): 59 s on 16 vCPUs (AMD EPYC).", "pydefect, finite-size charge corrections, 27 runs: 2 to 6 s each on 4 vCPUs, summing to 88 s.", "Its runs, timed or not, include those on the perfect crystal, and the semilocal search for the defect's structures."]}}